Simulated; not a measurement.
{"formula": "ZrTe", "space_group": "P6_3/mmc", "property": "Bader charges", "method": {"name": "r²SCAN, with Bader's analysis of the density", "program": "our DFT code", "known_error": "In our tests on over 100 crystals, our DFT code's and VASP's mean charges of an element differed by 0.01 e in the median, and by about 0.3 e at most, in perchlorates, where our DFT code's match a calculation with all the electrons."}, "notes": ["A Bader charge is not an oxidation state: in a salt it's usually smaller, and in an alloy it also counts how the atoms share the space.", "Our own script averages the atoms' charges, and gives any maximum of the density on a bond between two like atoms of a non-metal or metalloid to those atoms.", "Electrons between the atoms, as in an electride, count as an atom's unless the density has a maximum there.", "The values leave out spin–orbit coupling.", "The remaining notes are on the crystal's structure and ground state.", "A real form can lie above another if it is made at high pressure or temperature. DFT can also misrank two forms, as r²SCAN puts rutile above anatase, and hcp Co above bcc."], "values": {"mean_charges_e": {"Zr": 1.35, "Te": -1.35}, "mean_basin_volumes_Å3": {"Zr": 16.9, "Te": 31.4}}, "structure": {"cell": {"a": 3.759, "c": 7.882}, "sites": [["Zr", "2a", 0, 0, 0], ["Te", "2c", "1/3", "2/3", 0.25]], "relaxed_in": "r²SCAN", "starting_structure": "a calculated one from the Alexandria database"}, "ground_state": {"method": "r²SCAN", "program": "our DFT code", "energy_above_hull_meV_per_atom": 82, "magnetic_order": "none"}, "notes_on_the_results": {"notes": ["The remaining notes are on the crystal's structure and ground state.", "The crystal lies 82 meV per atom above another structure of this formula, a measured one (COD 1541211) in space group P-6m2."]}, "run_times": {"this_property": ["Our DFT code, r²SCAN single point with Bader charges (4 atoms, 2,700 k-points): 11 s on 4 vCPUs (AMD EPYC)."]}}